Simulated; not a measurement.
{"formula": "Na3Sc3UTe8", "space_group": "R-3m", "property": "effective masses", "method": {"name": "r²SCAN+rVV10 without spin–orbit coupling or phonons, as the bare bands' conductivity masses, averaged over each edge's carriers at 300 K", "program": "The DFT code and BoltzTraP2 26.3.1"}, "notes": ["A carrier's mass is the harmonic mean over directions.", "The distance to the next band is the least at one k-point, among the states within 0.1 eV of the edge.", "The masses are averaged over magnetic domains.", "The moments are held in their order, which a real crystal may have lost at 300 K. Another order, even of nearly the same energy, can halve or double a heavy mass.", "In reality an actinide's 5f bands are much changed by spin–orbit coupling and by correlation, which are left out, so the figures for any edge that is made of them are only a rough guide.", "The remaining notes are on the crystal's structure and ground state.", "A partly filled 5f shell has several states in r²SCAN, and a calculation can end in one that is up to 0.1 eV per atom above the lowest, with another gap and another ranking of the magnetic orders.", "The ground state's moments on uranium are the spins alone, without the orbital moments that spin–orbit coupling brings. The real moments on uranium, and their order, may be quite different, or they may vanish.", "Spin–orbit coupling, which is left out, splits the 5f bands of uranium, and may change the band gap markedly.", "r²SCAN+rVV10 can choose the wrong magnetic order, or give one to a crystal that really has none."], "caution": "Some of these results are doubtful; see the notes after them.", "values": {"electron_mass_mₑ": 3.4, "electron_masses_by_direction_mₑ": {"in the ab plane": 4.1, "along c": 2.5}, "electron_density_of_states_mass_mₑ": 2.6, "effective_density_of_conduction_states_at_300_K_per_cm3": 1e+20, "distance_to_the_next_conduction_band_of_its_spin_eV": 0.24, "hole_mass_mₑ": 0.81, "hole_masses_by_direction_mₑ": {"in the ab plane": 0.56, "along c": 9.0}, "hole_density_of_states_mass_mₑ": 1.5, "effective_density_of_valence_states_at_300_K_per_cm3": 4.5e+19, "distance_to_the_next_valence_band_of_its_spin_eV": 0.34}, "structure": {"cell": {"a": 8.475, "c": 22.121}, "sites": [["Na", "9d", 0.5, 0, 0.5], ["Sc", "9e", 0.5, 0, 0], ["U", "3a", 0, 0, 0], ["Te", "6c", 0, 0, 0.2588], ["Te", "18h", 0.1593, 0.8407, 0.5899]], "relaxed_in": "r²SCAN+rVV10", "starting_structure": "a calculated one from the Alexandria database"}, "ground_state": {"method": "r²SCAN+rVV10", "program": "dft", "energy_above_hull_meV_per_atom": 31, "magnetic_order": "antiferromagnetic"}, "notes_on_the_results": {"notes": ["The gap of these bands, 0.37 eV, is well under HSE06's, 1.46, so their edges may be other states than the real ones, or have other shapes.", "The magnetic cell is twice as large as the crystal's primitive cell. That folds the bands, so the next band can be the same one, brought from another wavevector.", "The remaining notes are on the crystal's structure and ground state.", "In its magnetic order, a distortion strains the crystal by up to 0.3%, which is averaged out in the structure that is given.", "In r²SCAN+rVV10, a gap as narrow as this crystal's is often half the real one, or less."], "on_the_method": {"known_error": "We have no test on magnets or on bands as narrow as its electrons', whose masses depend strongly on the functional, and whose real carriers often hop as small polarons."}}, "run_times": {"this_property": ["r²SCAN+rVV10 single point with band energies, 6 runs (30 atoms, 108 k-points, spin-polarised): from 4.7 min (bands at 21 k-points) to 14 min (bands at 320 k-points) on 16 vCPUs, summing to 45 min.", "BoltzTraP2, band interpolation and Boltzmann transport (30 atoms, 16 bands, 653 irreducible k-points): 12 s on 4 vCPUs (Intel Xeon).", "Together these used 12 vCPU-hours."]}}